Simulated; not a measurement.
{"formula": "Sc4Ni3Ga", "space_group": "R-3m", "property": "Bader charges", "method": {"name": "r²SCAN, with Bader's analysis of the density", "program": "our DFT code", "known_error": "In our tests on over 100 crystals, our DFT code's and VASP's mean charges of an element differed by 0.01 e in the median, and by about 0.3 e at most, in perchlorates, where our DFT code's match a calculation with all the electrons."}, "notes": ["Sites are numbered by element in the order of the structure's list, and are given only where an element's atoms differ by 0.05 e or more.", "A Bader charge is not an oxidation state: in a salt it's usually smaller, and in an alloy it also counts how the atoms share the space.", "Our own script averages the atoms' charges, and gives any maximum of the density on a bond between two like atoms of a non-metal or metalloid to those atoms.", "Electrons between the atoms, as in an electride, count as an atom's unless the density has a maximum there."], "values": {"mean_charges_e": {"Sc": 1.48, "Ni": -1.52, "Ga": -1.37}, "charges_of_unlike_sites_e": {"Ni1": -1.61, "Ni2": -1.47}, "mean_basin_volumes_Å3": {"Sc": 11.1, "Ni": 21.1, "Ga": 23.0}}, "structure": {"cell": {"a": 4.524, "c": 22.148}, "sites": [["Sc", "6c", 0, 0, 0.12], ["Sc", "6c", 0, 0, 0.371], ["Ni", "3a", 0, 0, 0], ["Ni", "6c", 0, 0, 0.2463], ["Ga", "3b", 0, 0, 0.5]], "relaxed_in": "r²SCAN", "starting_structure": "a calculated one from the Alexandria database"}, "ground_state": {"method": "r²SCAN", "program": "our DFT code", "energy_above_hull_meV_per_atom": 23, "magnetic_order": "none"}, "run_times": {"this_property": ["Our DFT code, r²SCAN single point with Bader charges (8 atoms, 864 k-points): 23 s on 4 vCPUs (AMD EPYC)."]}}